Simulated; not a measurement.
{"series": "Exchange of X in Ru(dmpd)X with H2, in the gas", "what_changes": "the ligand X", "about": "These values are gathered from the members' own records, and the series may have further members that aren't given here. A pair of members is compared in the methods that have both. The methods disagree on it if two put it in opposite orders, each by more than any stated margin, and it's otherwise too close to tell if one is within that margin. Signs are counted likewise. A percentage is null where the mean size is within the margin. Agreement between methods doesn't show that they're right.", "quantities": [{"quantity": "the reaction's enthalpy at 298 K, in kJ/mol", "methods_and_checks": ["Single points, in Gaussian bases, on PBE0-D3(BJ) structures, with shared vibrational and spin–orbit terms. CCSD(T) is in a triple-zeta basis, with MP2's correction to quadruple zeta. A member may never have been made. The check that follows covers only the members that are marked as within it. On 30 measured exchange enthalpies (nearly all the mean, per ligand, of replacing all of a centre's halides, methyls or hydrides with HF or water), ωB97M-V is off by a mean of 5 kJ/mol (11%), and passes the marks that were set beforehand."], "members": [{"member": "RuCp(dmpd) (X = Cp)", "ωB97M-V": 294.2, "PBE0-D3(BJ)": 286.2, "r²SCAN-D4": 283.7, "ωB97M(2)": 328.0, "CCSD(T)": 308.1}, {"member": "Ru(MeCp)(dmpd) (X = MeCp, methylcyclopentadienyl)", "ωB97M-V": 296.5, "PBE0-D3(BJ)": 287.1, "r²SCAN-D4": 284.3, "ωB97M(2)": 331.4, "CCSD(T)": 312.0}, {"member": "Ru(EtCp)(dmpd) (X = EtCp, ethylcyclopentadienyl)", "note": "The reaction energy by ωB97M(2) lies 35 kJ/mol outside the range of ωB97M-V, PBE0-D3(BJ) and r²SCAN-D4. Either side may be wrong, as where one determinant describes a species badly.", "ωB97M-V": 300.2, "PBE0-D3(BJ)": 290.2, "r²SCAN-D4": 286.7, "ωB97M(2)": 335.3, "CCSD(T)": 315.7}, {"member": "Ru(dmpd)2 (X = dmpd, 2,4-dimethylpentadienyl)", "note": "The reaction energy by ωB97M(2) lies 41 kJ/mol outside the range of ωB97M-V, PBE0-D3(BJ) and r²SCAN-D4. Either side may be wrong, as where one determinant describes a species badly.", "ωB97M-V": 222.3, "PBE0-D3(BJ)": 219.0, "r²SCAN-D4": 223.8, "ωB97M(2)": 264.6, "CCSD(T)": 246.2}], "agreement": {"margin": 4.0, "all methods": {"on_each_member's_sign": {"agree": 4, "disagree": 0}, "on_each_pair's_order": {"agree": 3, "disagree": 0, "too_close_to_tell": 3}}, "PBE0-D3(BJ) against ωB97M-V": {"on_each_member's_sign": {"agree": 4, "disagree": 0}, "on_each_pair's_order": {"agree": 3, "disagree": 0, "too_close_to_tell": 3}, "mean_difference": -7.67, "mean_absolute_difference_as_percent_of_the_mean_size": 2.8, "mean_absolute_difference_in_changes_between_members_as_percent_of_their_mean_size": 9.1}, "r²SCAN-D4 against ωB97M-V": {"on_each_member's_sign": {"agree": 4, "disagree": 0}, "on_each_pair's_order": {"agree": 3, "disagree": 0, "too_close_to_tell": 3}, "mean_difference": -8.67, "mean_absolute_difference_as_percent_of_the_mean_size": 3.4, "mean_absolute_difference_in_changes_between_members_as_percent_of_their_mean_size": 19.8}, "ωB97M(2) against ωB97M-V": {"on_each_member's_sign": {"agree": 4, "disagree": 0}, "on_each_pair's_order": {"agree": 4, "disagree": 0, "too_close_to_tell": 2}, "mean_difference": 36.5, "mean_absolute_difference_as_percent_of_the_mean_size": 13.1, "mean_absolute_difference_in_changes_between_members_as_percent_of_their_mean_size": 10.9}, "CCSD(T) against ωB97M-V": {"on_each_member's_sign": {"agree": 4, "disagree": 0}, "on_each_pair's_order": {"agree": 4, "disagree": 0, "too_close_to_tell": 2}, "mean_difference": 17.2, "mean_absolute_difference_as_percent_of_the_mean_size": 6.2, "mean_absolute_difference_in_changes_between_members_as_percent_of_their_mean_size": 12.7}}}, {"quantity": "the saddle point's enthalpy over the separate reactants at 298 K, in kJ/mol", "methods_and_checks": ["Single points, in Gaussian bases, on PBE0-D3(BJ) structures, with shared vibrational and spin–orbit terms. CCSD(T) is in a triple-zeta basis, with MP2's correction to quadruple zeta. A member may never have been made. The check that follows covers only the members that are marked as within it. A check on 9 measured activation energies (of β-hydride elimination from alkyls of B, Al and Ga, and of the decay of SiH4, Si2H6 and GeH4) missed its marks, as only 5 gave a saddle in PBE0. With ωB97M-V added for such saddles, 9 of the same cases give one, and ωB97M-V is off by a mean of 10 kJ/mol (6.3%), and most on Si2H6, whose saddle lies under its products. Its changes between like molecules are 83% off, and too few are clear for a verdict. Any complex of the two reactants isn't calculated here. Where a Lewis acid meets a base such as NH3 or H2O, the barrier from their complex can be higher by 100 kJ/mol or more."], "members": [{"member": "RuCp(dmpd) (X = Cp)", "note": "In enthalpy the saddle lies below the separate products, so parting those takes more than this barrier. Oxidative addition followed by reductive elimination, a common path on a centre with d electrons to spare, wasn't searched.", "ωB97M-V": 196.4, "PBE0-D3(BJ)": 176.5, "r²SCAN-D4": 166.5, "ωB97M(2)": 198.6, "CCSD(T)": 188.9}, {"member": "Ru(MeCp)(dmpd) (X = MeCp, methylcyclopentadienyl)", "note": "In enthalpy the saddle lies below the separate products, so parting those takes more than this barrier. Oxidative addition followed by reductive elimination, a common path on a centre with d electrons to spare, wasn't searched.", "ωB97M-V": 197.9, "PBE0-D3(BJ)": 177.4, "r²SCAN-D4": 167.6, "ωB97M(2)": 200.4, "CCSD(T)": 190.8}, {"member": "Ru(EtCp)(dmpd) (X = EtCp, ethylcyclopentadienyl)", "note": "In enthalpy the saddle lies below the separate products, so parting those takes more than this barrier. Oxidative addition followed by reductive elimination, a common path on a centre with d electrons to spare, wasn't searched. The reaction energy by ωB97M(2) lies 35 kJ/mol outside the range of ωB97M-V, PBE0-D3(BJ) and r²SCAN-D4. Either side may be wrong, as where one determinant describes a species badly.", "ωB97M-V": 202.1, "PBE0-D3(BJ)": 181.2, "r²SCAN-D4": 171.2, "ωB97M(2)": 204.3, "CCSD(T)": 194.3}, {"member": "Ru(dmpd)2 (X = dmpd, 2,4-dimethylpentadienyl)", "note": "In enthalpy the saddle lies below the separate products, so parting those takes more than this barrier. Oxidative addition followed by reductive elimination, a common path on a centre with d electrons to spare, wasn't searched. The reaction energy by ωB97M(2) lies 41 kJ/mol outside the range of ωB97M-V, PBE0-D3(BJ) and r²SCAN-D4. Either side may be wrong, as where one determinant describes a species badly.", "ωB97M-V": 106.4, "PBE0-D3(BJ)": 99.5, "r²SCAN-D4": 96.2, "ωB97M(2)": 118.7, "CCSD(T)": 108.7}], "agreement": {"margin": 4.0, "all methods": {"on_each_member's_sign": {"agree": 4, "disagree": 0}, "on_each_pair's_order": {"agree": 4, "disagree": 0, "too_close_to_tell": 2}}, "PBE0-D3(BJ) against ωB97M-V": {"on_each_member's_sign": {"agree": 4, "disagree": 0}, "on_each_pair's_order": {"agree": 4, "disagree": 0, "too_close_to_tell": 2}, "mean_difference": -17.1, "mean_absolute_difference_as_percent_of_the_mean_size": 9.7, "mean_absolute_difference_in_changes_between_members_as_percent_of_their_mean_size": 14.8}, "r²SCAN-D4 against ωB97M-V": {"on_each_member's_sign": {"agree": 4, "disagree": 0}, "on_each_pair's_order": {"agree": 4, "disagree": 0, "too_close_to_tell": 2}, "mean_difference": -25.3, "mean_absolute_difference_as_percent_of_the_mean_size": 14.4, "mean_absolute_difference_in_changes_between_members_as_percent_of_their_mean_size": 21.7}, "ωB97M(2) against ωB97M-V": {"on_each_member's_sign": {"agree": 4, "disagree": 0}, "on_each_pair's_order": {"agree": 4, "disagree": 0, "too_close_to_tell": 2}, "mean_difference": 4.8, "mean_absolute_difference_as_percent_of_the_mean_size": 2.7, "mean_absolute_difference_in_changes_between_members_as_percent_of_their_mean_size": 10.6}, "CCSD(T) against ωB97M-V": {"on_each_member's_sign": {"agree": 4, "disagree": 0}, "on_each_pair's_order": {"agree": 4, "disagree": 0, "too_close_to_tell": 2}, "mean_difference": -5.02, "mean_absolute_difference_as_percent_of_the_mean_size": 3.5, "mean_absolute_difference_in_changes_between_members_as_percent_of_their_mean_size": 10.6}}}]}